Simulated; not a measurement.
{"formula": "C24H27N3O8SZn", "space_group": "P1", "property": "band gap under pressure", "method": {"name": "r²SCAN+rVV10, from cells of slightly less and more volume with the shape and atoms relaxed, at 0 K", "program": "dft", "known_error": "In our tests of r²SCAN on nine mostly stiff crystals without moments, the gap's dE/d ln V was on average 1.0 eV from the measured one and its dE/dP 7 meV per GPa, though a soft crystal's error per GPa can be many times that."}, "notes": ["Its molecules, chains or layers are only weakly bound to one another, so the modulus, and any slope per GPa, is rough.", "The remaining notes are on the crystal's structure and ground state.", "The gap in r²SCAN+rVV10 is typically 20 to 30% too narrow, by our tests."], "caution": "Some of these results are doubtful; see the notes after them.", "values": {"gap_slope_with_pressure_meV_per_GPa": 23.8, "gap_slope_with_log_volume_eV": -0.35, "least_direct_gap_slope_with_log_volume_eV": -0.57, "hydrostatic_bulk_modulus_GPa": 14.9}, "structure": {"cell": {"a": 5.695, "b": 9.082, "c": 11.411, "alpha": 82.53, "beta": 85.12, "gamma": 89.68}, "sites": [["N", "1a", -0.0046, -0.0044, 0.0053], ["N", "1a", 0.0595, 0.7015, 0.3264], ["N", "1a", 0.5926, 0.6242, 0.9291], ["H", "1a", 0.0057, 0.1198, 0.2435], ["H", "1a", 0.1849, 1.0017, 0.6446], ["H", "1a", 0.2072, 0.3679, 0.0825], ["H", "1a", 0.2632, 0.3972, 0.6757], ["H", "1a", 0.2752, 0.083, 0.2228], ["H", "1a", 0.2564, 0.551, 0.9068], ["H", "1a", 0.4283, 0.2398, 0.5185], ["H", "1a", 0.3074, 0.2642, 0.8304], ["H", "1a", 0.3134, 0.098, 0.0181], ["H", "1a", 0.2707, 0.7804, 0.7823], ["H", "1a", 0.3731, 0.7865, 0.3685], ["H", "1a", 0.412, 0.5978, 0.5437], ["H", "1a", 0.3171, 0.1326, 0.4185], ["H", "1a", 0.4649, 0.3398, -0.009], ["H", "1a", 0.4271, 0.4337, 0.2367], ["H", "1a", 0.6205, 0.1811, 0.4029], ["H", "1a", 0.572, 0.8251, 0.1708], ["H", "1a", 0.6332, 0.9836, 0.203], ["H", "1a", 0.6742, 0.495, 0.1394], ["H", "1a", 0.7235, 0.6367, 0.983], ["H", "1a", 0.6433, 0.0644, 0.7832], ["H", "1a", 0.6748, 0.908, 0.9751], ["H", "1a", 0.8753, 0.9858, 0.4653], ["H", "1a", 0.7949, 0.2558, 0.6326], ["H", "1a", 0.7512, 0.5992, 0.2985], ["H", "1a", 0.7625, 0.4034, 0.4679], ["H", "1a", 0.9658, 0.7651, 0.6055], ["Zn", "1a", 0.025, 0.8597, 0.1737], ["C", "1a", 0.0896, 0.4831, 0.5228], ["C", "1a", 0.1098, 0.379, 0.6292], ["C", "1a", 0.163, 0.1869, 0.8578], ["C", "1a", 0.1674, 0.0938, 0.9633], ["C", "1a", 0.2417, 0.6996, 0.3937], ["C", "1a", 0.2311, 0.6737, 0.0516], ["C", "1a", 0.2634, 0.5934, 0.4908], ["C", "1a", 0.3562, 0.95, 0.6359], ["C", "1a", 0.3624, 0.5647, 0.9798], ["C", "1a", 0.3836, 0.4116, 0.0525], ["C", "1a", 0.4046, 0.8258, 0.7141], ["C", "1a", 0.471, 0.1485, 0.4667], ["C", "1a", 0.5246, 0.0108, 0.5466], ["C", "1a", 0.5353, 0.4108, 0.1567], ["C", "1a", 0.6263, 0.7609, 0.7026], ["C", "1a", 0.6563, 0.2631, 0.1867], ["C", "1a", 0.7434, 0.9418, 0.5353], ["C", "1a", 0.7949, 0.8173, 0.6131], ["C", "1a", 0.7948, 0.0763, 0.8327], ["C", "1a", 0.8122, 0.988, 0.94], ["C", "1a", 0.8948, 0.595, 0.3551], ["C", "1a", 0.9023, 0.4855, 0.4507], ["C", "1a", 0.9529, 0.273, 0.6762], ["C", "1a", 0.9724, 0.1798, 0.7885], ["O", "1a", 0.0108, 0.6631, 0.0698], ["O", "1a", 0.1228, 0.0355, 0.253], ["O", "1a", 0.3455, 0.7719, 0.0933], ["O", "1a", 0.5472, 0.1463, 0.171], ["O", "1a", 0.5684, 0.4782, 0.76], ["O", "1a", 0.6726, 0.8747, 0.2191], ["O", "1a", 0.8548, 0.2642, 0.226], ["O", "1a", 0.9483, 0.5938, 0.796], ["S", "1a", 0.6953, 0.5994, 0.7968]], "relaxed_in": "r²SCAN+rVV10", "starting_structure": "a measured one from the Crystallography Open Database"}, "ground_state": {"method": "r²SCAN+rVV10", "program": "dft", "energy_above_hull_meV_per_atom": 188, "band_gap_eV": 2.72, "magnetic_order": "none"}, "notes_on_the_results": {"notes": ["With 2% less and more volume (steps of 0.02 in ln V), and the shape and atoms relaxed, the pressure changes by +0.33 and −0.27 GPa, which is a bulk modulus of 14.9 GPa. Each 1% of volume changes a by 0.14%, b by 0.32% and c by 0.64%, and the angles too.", "The r²SCAN+rVV10 gap changes by +7 meV when squeezed and by −7 meV when stretched, so dE/d ln V is −0.35 eV and dE/dP is 23.8 meV per GPa.", "The least direct gap changes by +10 meV when squeezed and by −13 meV when stretched, so its dE/d ln V is −0.57 eV and its dE/dP is 38.1 meV per GPa.", "A slope of under 1 eV in the volume is within the method's error, so even its sign is unsure.", "The remaining notes are on the crystal's structure and ground state.", "Its volume ends 6% smaller than in the measured structure from which it began. The calculation leaves out thermal and zero-point expansion."]}, "run_times": {"this_property": ["r²SCAN+rVV10 relaxation in a fixed cell, 11 runs (64 atoms, 72 k-points): from 48 s (1 step) to 4.3 min (10 steps) on 16 vCPUs (AMD EPYC), summing to 31 min.", "r²SCAN+rVV10 single point with band energies, 3 runs (64 atoms, 16 k-points, bands at 37 k-points): 26 to 29 s each on 16 vCPUs (AMD EPYC), summing to 83 s.", "Together these used 8.6 vCPU-hours."]}}